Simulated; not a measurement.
{"formula": "BaAu2In5", "space_group": "C2/m", "property": "Mössbauer parameters", "of": {"nucleus": "197Au"}, "method": {"name": "r²SCAN", "program": "dft", "known_error": "Those of linear gold(I) were 11 to 38% too small, and those of square-planar gold(III) up to 1.9 mm/s off, most of all where the measured one is near zero."}, "notes": ["Spin–orbit coupling is left out, which can move the gradients at and beside Au and In. In our tests it moved some heavy elements' by next to nothing, and Bi's in Bi₂Se₃ by over half.", "The line was fitted to shifts from −1.47 to +2.45 mm/s, so one outside that range may be further off."], "structure": {"cell": {"a": 11.906, "b": 8.133, "c": 4.567, "beta": 111.76}, "sites": [["Ba", "2a", 0, 0, 0], ["Au", "4i", 0.25, 0, 0.738], ["In", "2b", 0, 0.5, 0], ["In", "8j", 0.1477, 0.309, 0.6533]], "relaxed_in": "r²SCAN", "starting_structure": "a calculated one from the Alexandria database"}, "values": {"sites": {"Au": {"isomer_shift_mm_per_s": null, "quadrupole_splitting_mm_per_s": 0.67, "Vzz_1e21_V_per_m2": 5.77, "asymmetry": 0.8, "Vzz_axis": "at 85° to its shortest bond (to In)"}}}, "ground_state": {"method": "r²SCAN", "program": "dft", "energy_above_hull_meV_per_atom": 31, "magnetic_order": "none"}, "notes_on_the_results": {"notes": ["The parameters are for atoms at rest. Velocities are for the γ ray of 77.3 keV. The splitting has the sign of eQVzz, for the ground level's tabulated quadrupole moment Q of +547 mb (Stone, IAEA, INDC(NDS)-0833, 2021).", "At Au the isomer shift comes out as +3.49 mm/s.", "By Löwdin's projections in the DFT code, Au's d orbitals hold 9.62 electrons, and dxy + dx²−y² − (dxz + dyz)/2 − dz² is −0.01, with z along the axis of Vzz. These counts move charge from anions to cations, so they compare only between sites with like neighbours, and to about 0.03 electron. A positive imbalance makes Vzz more positive, but uneven p orbitals, which aren't counted, often outweigh it.", "The isomer shift is against a source in Pt, from the density at the nucleus by a straight line that is fitted to the measured shifts of 12 sites. It misses those by nearly a fifth of their range, so the shift isn't given as a value."]}, "run_times": {"this_property": ["r²SCAN single point with electric field gradients (8 atoms, 2,160 k-points): 53 s on 16 vCPUs (Intel Xeon).", "r²SCAN single point with electric field gradients on a coarser k-mesh as a check (8 atoms, 972 k-points): 2.0 min on 4 vCPUs (Intel Xeon).", "r²SCAN single point (8 atoms, 480 k-points): 43 s on 16 vCPUs (AMD EPYC).", "Together these used 34 vCPU-minutes."]}}